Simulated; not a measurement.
{"formula": "Ca5Zn3", "space_group": "I4/mcm", "property": "core-level shift in X-ray photoemission", "of": {"line": "Zn 2p", "reference": "zinc, in space group 194"}, "method": {"name": "r²SCAN without spin–orbit coupling, with a core electron lifted to the Fermi level on one atom in a supercell of 64 atoms, and the valence electrons relaxed (ΔSCF). Our own script subtracts the reference crystal's result", "program": "VASP 6.6.1", "known_error": "Our only tests on magnets were ten lines of Fe, Co, Ni, NiO, Co₃Sn₂S₂, CuBi₂O₄ and VN (to which r²SCAN gives moments), of which divalent Cu's lay 1.5 eV below the measured one, and the others from 0.7 below to 0.4 above, while in ionic oxides without moments most lines were about 1 eV too high."}, "notes": ["The sites of Zn are numbered as the structure lists them, and a value without a site is the mean over its atoms.", "A positive shift is a higher binding energy than the reference's. The initial-state part is from the level's depth in the ground state, and the screening part is positive where the hole is screened less well than in the reference. Satellites, vibrations and surfaces are left out.", "The level's depth is from the crystal's own cell, and the screening part from two runs of the supercell with the same settings, with the hole and without. There the hole's atom is a species of its own, and the others may have softer PAW files.", "The reference was calculated at its measured structure."], "caution": "The crystal's structure or ground state is in some doubt; see the notes after the results.", "values": {"binding_energy_from_the_fermi_level_eV": 1021.19, "binding_energy_shift_eV": -0.61, "initial_state_part_eV": -0.39, "screening_part_eV": -0.22, "binding_energy_from_the_fermi_level_by_site_eV": {"Zn1": 1021.0, "Zn2": 1021.29}, "binding_energy_shift_by_site_eV": {"Zn1": -0.79, "Zn2": -0.51}, "initial_state_part_by_site_eV": {"Zn1": -0.61, "Zn2": -0.28}, "screening_part_by_site_eV": {"Zn1": -0.19, "Zn2": -0.23}, "counted_from": "the Fermi level", "reference_counted_from": "the Fermi level"}, "structure": {"cell": {"a": 7.784, "c": 15.521}, "sites": [["Ca", "4c", 0, 0, 0], ["Ca", "16l", 0.1735, 0.6735, 0.1471], ["Zn", "4a", 0, 0, 0.25], ["Zn", "8h", 0.3868, 0.8868, 0]], "relaxed_in": "r²SCAN", "starting_structure": "a calculated one from the Materials Project"}, "ground_state": {"method": "r²SCAN", "program": "our DFT code", "energy_above_hull_meV_per_atom": 0, "magnetic_order": "ferromagnetic"}, "notes_on_the_results": {"notes": ["The spins were started in the crystal's ferromagnetic order. The reference, zinc, is calculated with no moments allowed, so any shift includes what the moments themselves do.", "The remaining notes are on the crystal's structure and ground state.", "DFT often gives a metal weak moments that the real one lacks, so this one's may not be real."]}, "run_times": {"this_property": ["VASP, r²SCAN ground state with its core levels, 2 runs: 24 s (2 atoms, 8,750 k-points) and 65 min (16 atoms, 200 k-points, spin-polarised) on 16 vCPUs (AMD EPYC).", "VASP, r²SCAN ΔSCF core-level binding energy from a ground state and a core-hole run, 3 runs: from 4.3 min (36 atoms, 4×4×4 k-mesh) to 65 min (64 atoms, 18 k-points, spin-polarised) on 16 vCPUs (AMD EPYC), summing to 1.7 h.", "Together these used 45 vCPU-hours.", "Its runs, timed or not, include those on its reference."]}}